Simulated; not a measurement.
{"series": "A free film of monoclinic (P2₁/c) ZrO2 with (010) faces, 6 layers of cations thick, at its crystal's own lattice, with n × (HCl taken up) on each face of the cell", "what_changes": "the number n", "about": "These values are gathered from the members' own records, and the series may have further members that aren't given here. A pair of members is compared in the methods that have both. The methods disagree on it if two put it in opposite orders, each by more than any stated margin, and it's otherwise too close to tell if one is within that margin. Signs are counted likewise. A percentage is null where the mean size is within the margin. Agreement between methods doesn't show that they're right.", "quantities": [{"quantity": "the mean surface energy of its two faces, against free HCl at 0 K, in J/m²", "methods_and_checks": ["Single points, in VASP unless another code is named, on r²SCAN+rVV10 structures that the learned potential PET-MAD searched, at 0 K with static nuclei. One-shot HSE06 is HSE06's energy and levels on r²SCAN+rVV10's orbitals, without self-consistency. It hasn't been checked against measurements. A search with twice the effort, from another seed, found a lower form, by over 0.02 J/m², in 3 of 34 films with an ending or moved ions that keep their phase. The largest gain was 0.09 J/m², or 8% of their mean surface energy. The records give the forms so found, but a film with no such start may have missed as much."], "members": [{"member": "n = 1", "note": "It lies on another cut of the crystal than the one that breaks the fewest bonds, on which it ended higher or left its phase. Its cut leaves part of a rumpled layer on each face, so each of its layers here joins parts of two. Like films may lie on either cut, and a difference between them can be mainly due to that. The bare film that its change counts from lies on another cut of the crystal, so that change includes rearranging the film from one cut to the other.", "r²SCAN+rVV10": 0.566, "r²SCAN": 0.409, "PBEsol": 0.364, "LDA": 0.44, "one-shot HSE06": 0.309, "HSE06": 0.307}, {"member": "n = 2", "r²SCAN+rVV10": -0.166, "r²SCAN": -0.136, "PBEsol": -0.198, "LDA": -0.474, "one-shot HSE06": -0.058, "HSE06": -0.062}], "agreement": {"margin": 0.02, "all methods": {"on_each_member's_sign": {"agree": 2, "disagree": 0}, "on_each_pair's_order": {"agree": 1, "disagree": 0}}, "r²SCAN against r²SCAN+rVV10": {"on_each_member's_sign": {"agree": 2, "disagree": 0}, "on_each_pair's_order": {"agree": 1, "disagree": 0}, "mean_difference": -0.0635, "mean_absolute_difference_as_percent_of_the_mean_size": 25.5, "mean_absolute_difference_in_changes_between_members_as_percent_of_their_mean_size": 25.5}, "PBEsol against r²SCAN+rVV10": {"on_each_member's_sign": {"agree": 2, "disagree": 0}, "on_each_pair's_order": {"agree": 1, "disagree": 0}, "mean_difference": -0.117, "mean_absolute_difference_as_percent_of_the_mean_size": 32.0, "mean_absolute_difference_in_changes_between_members_as_percent_of_their_mean_size": 23.2}, "LDA against r²SCAN+rVV10": {"on_each_member's_sign": {"agree": 2, "disagree": 0}, "on_each_pair's_order": {"agree": 1, "disagree": 0}, "mean_difference": -0.217, "mean_absolute_difference_as_percent_of_the_mean_size": 59.3, "mean_absolute_difference_in_changes_between_members_as_percent_of_their_mean_size": 24.9}, "one-shot HSE06 against r²SCAN+rVV10": {"on_each_member's_sign": {"agree": 2, "disagree": 0}, "on_each_pair's_order": {"agree": 1, "disagree": 0}, "mean_difference": -0.0745, "mean_absolute_difference_as_percent_of_the_mean_size": 49.9, "mean_absolute_difference_in_changes_between_members_as_percent_of_their_mean_size": 49.9}, "HSE06 against r²SCAN+rVV10": {"on_each_member's_sign": {"agree": 2, "disagree": 0}, "on_each_pair's_order": {"agree": 1, "disagree": 0}, "mean_difference": -0.0775, "mean_absolute_difference_as_percent_of_the_mean_size": 49.6, "mean_absolute_difference_in_changes_between_members_as_percent_of_their_mean_size": 49.6}}}, {"quantity": "the film's energy over the compound's usual crystal, against free HCl at 0 K, in meV per cation", "methods_and_checks": ["Single points, in VASP unless another code is named, on r²SCAN+rVV10 structures that the learned potential PET-MAD searched, at 0 K with static nuclei. One-shot HSE06 is HSE06's energy and levels on r²SCAN+rVV10's orbitals, without self-consistency. It hasn't been checked against measurements. A search with twice the effort, from another seed, found a lower form, by over 0.02 J/m², in 3 of 34 films with an ending or moved ions that keep their phase. The largest gain was 0.09 J/m², or 8% of their mean surface energy. The records give the forms so found, but a film with no such start may have missed as much."], "members": [{"member": "n = 1", "note": "It lies on another cut of the crystal than the one that breaks the fewest bonds, on which it ended higher or left its phase. Its cut leaves part of a rumpled layer on each face, so each of its layers here joins parts of two. Like films may lie on either cut, and a difference between them can be mainly due to that. The bare film that its change counts from lies on another cut of the crystal, so that change includes rearranging the film from one cut to the other.", "r²SCAN+rVV10": 157.8, "r²SCAN": 114.1, "PBEsol": 101.4, "LDA": 122.7, "one-shot HSE06": 86.0, "HSE06": 85.6}, {"member": "n = 2", "r²SCAN+rVV10": -46.3, "r²SCAN": -38.0, "PBEsol": -55.3, "LDA": -132.1, "one-shot HSE06": -16.2, "HSE06": -17.3}], "agreement": {"margin": 3.0, "all methods": {"on_each_member's_sign": {"agree": 2, "disagree": 0}, "on_each_pair's_order": {"agree": 1, "disagree": 0}}, "r²SCAN against r²SCAN+rVV10": {"on_each_member's_sign": {"agree": 2, "disagree": 0}, "on_each_pair's_order": {"agree": 1, "disagree": 0}, "mean_difference": -17.7, "mean_absolute_difference_as_percent_of_the_mean_size": 25.5, "mean_absolute_difference_in_changes_between_members_as_percent_of_their_mean_size": 25.5}, "PBEsol against r²SCAN+rVV10": {"on_each_member's_sign": {"agree": 2, "disagree": 0}, "on_each_pair's_order": {"agree": 1, "disagree": 0}, "mean_difference": -32.7, "mean_absolute_difference_as_percent_of_the_mean_size": 32.0, "mean_absolute_difference_in_changes_between_members_as_percent_of_their_mean_size": 23.2}, "LDA against r²SCAN+rVV10": {"on_each_member's_sign": {"agree": 2, "disagree": 0}, "on_each_pair's_order": {"agree": 1, "disagree": 0}, "mean_difference": -60.5, "mean_absolute_difference_as_percent_of_the_mean_size": 59.2, "mean_absolute_difference_in_changes_between_members_as_percent_of_their_mean_size": 24.8}, "one-shot HSE06 against r²SCAN+rVV10": {"on_each_member's_sign": {"agree": 2, "disagree": 0}, "on_each_pair's_order": {"agree": 1, "disagree": 0}, "mean_difference": -20.9, "mean_absolute_difference_as_percent_of_the_mean_size": 49.9, "mean_absolute_difference_in_changes_between_members_as_percent_of_their_mean_size": 49.9}, "HSE06 against r²SCAN+rVV10": {"on_each_member's_sign": {"agree": 2, "disagree": 0}, "on_each_pair's_order": {"agree": 1, "disagree": 0}, "mean_difference": -21.6, "mean_absolute_difference_as_percent_of_the_mean_size": 49.6, "mean_absolute_difference_in_changes_between_members_as_percent_of_their_mean_size": 49.6}}}, {"quantity": "the film's gap, in eV", "methods_and_checks": ["Single points, in VASP unless another code is named, on r²SCAN+rVV10 structures that the learned potential PET-MAD searched, at 0 K with static nuclei. One-shot HSE06 is HSE06's energy and levels on r²SCAN+rVV10's orbitals, without self-consistency. The crystals' ionisation energies in HSE06, one-shot or self-consistent, against 9 from photoemission on oxides and GaN: 7% off on average (our mark is 10%), and 3 are too large in size; the changes between them are 71% off (mark 50%), and 24 of 27 go the right way. This missed our marks. A search with twice the effort, from another seed, found a lower form, by over 0.02 J/m², in 3 of 34 films with an ending or moved ions that keep their phase. The largest gain was 0.09 J/m², or 8% of their mean surface energy. The records give the forms so found, but a film with no such start may have missed as much. With hydrogen on the faces, the levels depend on which of several nearly tied arrangements is lowest. In 33 of our first 94 watered films with several forms, those within 0.1 eV of each other differed by over 0.5 eV in the vacuum's step, and by up to 1.9 eV, or 30% of an ionisation energy. One-shot gaps are wider than self-consistent ones by 10% in TiO2, 32% in CeO2, and within 5% of them in our other compounds that had both."], "members": [{"member": "n = 1", "note": "It lies on another cut of the crystal than the one that breaks the fewest bonds, on which it ended higher or left its phase. Its cut leaves part of a rumpled layer on each face, so each of its layers here joins parts of two. Like films may lie on either cut, and a difference between them can be mainly due to that. The bare film that its change counts from lies on another cut of the crystal, so that change includes rearranging the film from one cut to the other.", "r²SCAN+rVV10": 4.38, "one-shot HSE06": 5.56, "HSE06": 5.47}, {"member": "n = 2", "r²SCAN+rVV10": 3.56, "one-shot HSE06": 4.64, "HSE06": 4.51}], "agreement": {"margin": 0.05, "all methods": {"on_each_member's_sign": {"agree": 2, "disagree": 0}, "on_each_pair's_order": {"agree": 1, "disagree": 0}}, "one-shot HSE06 against r²SCAN+rVV10": {"on_each_member's_sign": {"agree": 2, "disagree": 0}, "on_each_pair's_order": {"agree": 1, "disagree": 0}, "mean_difference": 1.13, "mean_absolute_difference_as_percent_of_the_mean_size": 28.5, "mean_absolute_difference_in_changes_between_members_as_percent_of_their_mean_size": 12.2}, "HSE06 against r²SCAN+rVV10": {"on_each_member's_sign": {"agree": 2, "disagree": 0}, "on_each_pair's_order": {"agree": 1, "disagree": 0}, "mean_difference": 1.02, "mean_absolute_difference_as_percent_of_the_mean_size": 25.7, "mean_absolute_difference_in_changes_between_members_as_percent_of_their_mean_size": 17.1}}}, {"quantity": "the crystal's ionisation energy through the film's faces, as their mean, in eV", "methods_and_checks": ["Single points, in VASP unless another code is named, on r²SCAN+rVV10 structures that the learned potential PET-MAD searched, at 0 K with static nuclei. One-shot HSE06 is HSE06's energy and levels on r²SCAN+rVV10's orbitals, without self-consistency. The crystals' ionisation energies in HSE06, one-shot or self-consistent, against 9 from photoemission on oxides and GaN: 7% off on average (our mark is 10%), and 3 are too large in size; the changes between them are 71% off (mark 50%), and 24 of 27 go the right way. This missed our marks. A search with twice the effort, from another seed, found a lower form, by over 0.02 J/m², in 3 of 34 films with an ending or moved ions that keep their phase. The largest gain was 0.09 J/m², or 8% of their mean surface energy. The records give the forms so found, but a film with no such start may have missed as much. With hydrogen on the faces, the levels depend on which of several nearly tied arrangements is lowest. In 33 of our first 94 watered films with several forms, those within 0.1 eV of each other differed by over 0.5 eV in the vacuum's step, and by up to 1.9 eV, or 30% of an ionisation energy. One-shot gaps are wider than self-consistent ones by 10% in TiO2, 32% in CeO2, and within 5% of them in our other compounds that had both."], "members": [{"member": "n = 1", "note": "It lies on another cut of the crystal than the one that breaks the fewest bonds, on which it ended higher or left its phase. Its cut leaves part of a rumpled layer on each face, so each of its layers here joins parts of two. Like films may lie on either cut, and a difference between them can be mainly due to that. The bare film that its change counts from lies on another cut of the crystal, so that change includes rearranging the film from one cut to the other.", "r²SCAN+rVV10": 8.4, "one-shot HSE06": 9.13, "HSE06": 9.13}, {"member": "n = 2", "r²SCAN+rVV10": 8.53, "one-shot HSE06": 9.26, "HSE06": 9.26}], "agreement": {"margin": 0.05, "all methods": {"on_each_member's_sign": {"agree": 2, "disagree": 0}, "on_each_pair's_order": {"agree": 1, "disagree": 0}}, "one-shot HSE06 against r²SCAN+rVV10": {"on_each_member's_sign": {"agree": 2, "disagree": 0}, "on_each_pair's_order": {"agree": 1, "disagree": 0}, "mean_difference": 0.73, "mean_absolute_difference_as_percent_of_the_mean_size": 8.6, "mean_absolute_difference_in_changes_between_members_as_percent_of_their_mean_size": 0.0}, "HSE06 against r²SCAN+rVV10": {"on_each_member's_sign": {"agree": 2, "disagree": 0}, "on_each_pair's_order": {"agree": 1, "disagree": 0}, "mean_difference": 0.73, "mean_absolute_difference_as_percent_of_the_mean_size": 8.6, "mean_absolute_difference_in_changes_between_members_as_percent_of_their_mean_size": 0.0}}}, {"quantity": "the energy of the change from the bare film, against free HCl at 0 K, in eV for each (HCl taken up)", "methods_and_checks": ["Single points, in VASP unless another code is named, on r²SCAN+rVV10 structures that the learned potential PET-MAD searched, at 0 K with static nuclei. One-shot HSE06 is HSE06's energy and levels on r²SCAN+rVV10's orbitals, without self-consistency. It hasn't been checked against measurements. A search with twice the effort, from another seed, found a lower form, by over 0.02 J/m², in 3 of 34 films with an ending or moved ions that keep their phase. The largest gain was 0.09 J/m², or 8% of their mean surface energy. The records give the forms so found, but a film with no such start may have missed as much."], "members": [{"member": "n = 1", "note": "It lies on another cut of the crystal than the one that breaks the fewest bonds, on which it ended higher or left its phase. Its cut leaves part of a rumpled layer on each face, so each of its layers here joins parts of two. Like films may lie on either cut, and a difference between them can be mainly due to that. The bare film that its change counts from lies on another cut of the crystal, so that change includes rearranging the film from one cut to the other.", "r²SCAN+rVV10": -1.733, "r²SCAN": -1.637, "PBEsol": -1.618, "LDA": -1.907, "one-shot HSE06": -1.65, "HSE06": -1.654}, {"member": "n = 2", "r²SCAN+rVV10": -1.478, "r²SCAN": -1.274, "PBEsol": -1.279, "LDA": -1.718, "one-shot HSE06": -1.132, "HSE06": -1.136}], "agreement": {"margin": 0.03, "all methods": {"on_each_member's_sign": {"agree": 2, "disagree": 0}, "on_each_pair's_order": {"agree": 1, "disagree": 0}}, "r²SCAN against r²SCAN+rVV10": {"on_each_member's_sign": {"agree": 2, "disagree": 0}, "on_each_pair's_order": {"agree": 1, "disagree": 0}, "mean_difference": 0.15, "mean_absolute_difference_as_percent_of_the_mean_size": 9.3, "mean_absolute_difference_in_changes_between_members_as_percent_of_their_mean_size": 42.4}, "PBEsol against r²SCAN+rVV10": {"on_each_member's_sign": {"agree": 2, "disagree": 0}, "on_each_pair's_order": {"agree": 1, "disagree": 0}, "mean_difference": 0.157, "mean_absolute_difference_as_percent_of_the_mean_size": 9.8, "mean_absolute_difference_in_changes_between_members_as_percent_of_their_mean_size": 32.9}, "LDA against r²SCAN+rVV10": {"on_each_member's_sign": {"agree": 2, "disagree": 0}, "on_each_pair's_order": {"agree": 1, "disagree": 0}, "mean_difference": -0.207, "mean_absolute_difference_as_percent_of_the_mean_size": 12.9, "mean_absolute_difference_in_changes_between_members_as_percent_of_their_mean_size": 25.9}, "one-shot HSE06 against r²SCAN+rVV10": {"on_each_member's_sign": {"agree": 2, "disagree": 0}, "on_each_pair's_order": {"agree": 1, "disagree": 0}, "mean_difference": 0.215, "mean_absolute_difference_as_percent_of_the_mean_size": 13.4, "mean_absolute_difference_in_changes_between_members_as_percent_of_their_mean_size": 103.1}, "HSE06 against r²SCAN+rVV10": {"on_each_member's_sign": {"agree": 2, "disagree": 0}, "on_each_pair's_order": {"agree": 1, "disagree": 0}, "mean_difference": 0.211, "mean_absolute_difference_as_percent_of_the_mean_size": 13.1, "mean_absolute_difference_in_changes_between_members_as_percent_of_their_mean_size": 103.1}}}, {"quantity": "the mean surface stress, in N/m", "methods_and_checks": ["Single points, in VASP unless another code is named, on r²SCAN+rVV10 structures that the learned potential PET-MAD searched, at 0 K with static nuclei. One-shot HSE06 is HSE06's energy and levels on r²SCAN+rVV10's orbitals, without self-consistency. It hasn't been checked against measurements. A search with twice the effort, from another seed, found a lower form, by over 0.02 J/m², in 3 of 34 films with an ending or moved ions that keep their phase. The largest gain was 0.09 J/m², or 8% of their mean surface energy. The records give the forms so found, but a film with no such start may have missed as much."], "members": [{"member": "n = 1", "note": "It lies on another cut of the crystal than the one that breaks the fewest bonds, on which it ended higher or left its phase. Its cut leaves part of a rumpled layer on each face, so each of its layers here joins parts of two. Like films may lie on either cut, and a difference between them can be mainly due to that. The bare film that its change counts from lies on another cut of the crystal, so that change includes rearranging the film from one cut to the other.", "r²SCAN+rVV10": -1.05}, {"member": "n = 2", "r²SCAN+rVV10": -2.7}]}]}